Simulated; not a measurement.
{"formula": "YNi2In3", "space_group": "Cmcm", "property": "relaxed structure and formation energy", "method": {"name": "r²SCAN", "program": "dft", "known_error": "On alloys and other crystals with few anions or none in our tests, it missed measured formation enthalpies by 0.05 eV per atom and volumes by 1.5% on average. Its competing phases and elements may have used any of our builds. Put on one zero, their energies agreed within 0.13 meV per atom in nine of ten, but about one magnetic run in fifty ended in another state."}, "notes": ["The hull is built from a list of measured and predicted phases of these elements, in the same method. Most of those were relaxed by a learned potential and then loosely by DFT, which in a few left the potential's cell as it was.", "In our tests the cohesive energies of 22 transition metals missed by 0.4 eV per atom on average, and a compound carries its elements' errors in proportion.", "The states at the Fermi level are averaged over about 0.1 eV.", "A label such as In1 counts that element's sites, in the structure's order.", "The formation energy is relative to hcp Y (ferromagnetic in r²SCAN, unlike the real metal; the moments lower that metal by about 40 meV per Y atom), ferromagnetic fcc Ni and tetragonal In."], "caution": "Some of these results are doubtful; see the notes after them.", "structure": {"cell": {"a": 9.384, "b": 8.698, "c": 5.622}, "sites": [["Y", "4c", 0, 0.1054, 0.25], ["Ni", "8e", 0.2634, 0, 0], ["In", "4c", 0, 0.468, 0.25], ["In", "8g", 0.1709, 0.767, 0.25]], "relaxed_in": "r²SCAN", "before_relaxation": {"source": "a guess, made by putting other elements into a known structure and scaling its cell", "space_group": "Cmcm", "cell": {"a": 10.544, "b": 8.168, "c": 5.397}, "sites": [["Y", "4c", 0, 0.1607, 0.25], ["Ni", "8e", 0.2988, 0, 0], ["In", "4c", 0, 0.5674, 0.25], ["In", "8g", 0.1937, 0.781, 0.25]]}}, "values": {"formation_energy_eV_per_atom": -0.339, "energy_above_hull_meV_per_atom": 92, "cohesive_energy_eV_per_atom": 3.78, "band_gap_eV": 0.0, "states_at_fermi_level_per_eV_per_atom": 0.52, "unenhanced_sommerfeld_coefficient_mJ_per_K2_per_mol_of_atoms": 1.22, "density_g_per_cm3": 7.97, "volume_Å3_per_atom": 19.12, "magnetic_order": "none", "dimensions_of_bonding": 3, "is_polar": false, "nearest_neighbours_Å": {"Ni–In": 2.61, "Y–Ni": 2.99}, "neighbours": {"Y": "4 Ni at 2.99 Å, 9 In at 3.15 to 3.42 Å and 2 Y at 3.36 Å", "Ni": "6 In (2 at 2.61, 2 at 2.64 and 2 at 2.78 Å), 2 Ni at 2.81 Å and 2 Y at 2.99 Å", "In1": "4 Ni at 2.64 Å, 4 In (2 at 2.87 and 2 at 3.06 Å) and 1 Y at 3.15 Å", "In2": "4 Ni (2 at 2.61 and 2 at 2.78 Å), 4 In (1 at 3.06, 2 at 3.19 and 1 at 3.21 Å) and 4 Y (1 at 3.35, 1 at 3.39 and 2 at 3.42 Å)"}, "lowest_mixture_of_other_formulas": [{"formula": "YNiIn2", "space_group": "Cmcm", "share_of_atoms": 0.667, "formation_energy_eV_per_atom": -0.535, "structure_is_from": "the Materials Project"}, {"formula": "NiIn", "space_group": "P6/mmm", "share_of_atoms": 0.333, "formation_energy_eV_per_atom": -0.222, "structure_is_from": "the Materials Project"}], "energy_above_that_mixture_meV_per_atom": 92}, "notes_on_the_results": {"notes": ["DFT reaches this structure both by itself and after a learned potential has taken the relaxation's first steps. No distortion of lower symmetry was looked for, except any that an order of spins or orbitals brings, so the crystal may be unstable against one.", "The crystal's relaxation moved far from the starting structure.", "Another structure of this formula, one built by analogy with a form of YNi₂Al₃, in space group P6/mmm, lies 8 meV per atom below the crystal. That structure has a formation energy of −0.347 eV per atom and 19.3 Å³ per atom, and is listed with 18 atoms in its primitive cell. On its own mesh of k-points, that structure's gap is zero in r²SCAN.", "No lower state came from starting with parallel or opposed spins."]}, "run_times": {"relaxation_and_ground_state": ["The learned potential PET-OMat, first guess at the structure, which DFT may not use (12 atoms): 7 s on 4 vCPUs (AMD EPYC).", "r²SCAN single point, 9 runs (12 atoms): from 18 s (36 k-points, spin-polarised) to 53 s (128 k-points, spin-polarised, light settings) on 4 vCPUs, summing to 4.7 min.", "r²SCAN single point, 3 runs (spin-polarised, light settings): from 19 s (12 atoms, 128 k-points) to 47 s (24 atoms, 64 k-points) on 16 vCPUs, summing to 91 s.", "r²SCAN relaxation (12 atoms, 180 k-points, 6 steps): 15 s on 16 vCPUs (Intel Xeon).", "r²SCAN relaxation, 2 runs (12 atoms): 16 s (75 k-points, 2 steps) and 36 s (72 k-points, 8 steps) on 4 vCPUs (Intel Xeon).", "r²SCAN single point with band energies (12 atoms, 180 k-points, bands at 180 k-points): 10 s on 16 vCPUs (AMD EPYC).", "Together these used 54 vCPU-minutes."]}}